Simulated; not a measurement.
{"material": "amorphous Mo₅₂W₂₅Ni₁₄Co₉", "nominal_atomic_percent": {"Co": 9.0, "Mo": 52.0, "Ni": 14.0, "W": 25.0}, "how_its_cells_were_made": "The learned potential PET-OMat-S 1.0 cooled 6 melts of about 100 atoms (starting temperature 2300 to 2700 K) at 18 to 61 K/ps, with its pressure corrected to DFT's, to 45% of their starting temperature, and then to 300 K in a few ps. VASP, in r²SCAN at one k-point, with collinear spin from a ferromagnetic start, then relaxed each glass's atoms and volume at 0 K. So fast a quench leaves more disorder than a real glass has, and the composition may really crystallise or unmix.", "cell": "Number 3 of 6. One cell's values scatter about the glass's.", "atoms_in_the_cell": {"Co": 8, "Mo": 51, "Ni": 14, "W": 25}, "structure": {"method": "A learned potential's quench, relaxed in r²SCAN by VASP.", "cubic_cell_side_angstrom": 11.342, "positions_angstrom": {"Co": [[11.04, 9.68, 11.09], [10.05, 7.04, 7.56], [8.73, 9.99, 10.24], [6.93, 9.84, 8.41], [2.58, 7.14, 5.41], [6.44, 9.09, 10.85], [3.51, 10.86, 3.57], [9.9, 4.86, 6.7]], "Mo": [[1.08, 0.33, 3.11], [5.51, 1.95, 0.35], [2.63, 8.82, 7.61], [10.62, 10.65, 4.98], [10.65, 6.3, 2.48], [4.83, 0.64, 5.47], [7.78, 6.27, 6.76], [2.7, 4.31, 5.88], [8.3, 5.02, 9.15], [2.46, 4.18, 8.82], [2.21, 9.64, 1.52], [10.04, 0.69, 10.11], [10.99, 4.9, 8.96], [11.17, 8.93, 2.75], [4.19, 9.2, 5.48], [0.1, 2.0, 0.83], [1.4, 0.15, 11.0], [3.93, 7.93, 3.19], [4.88, 10.36, 1.4], [10.93, 7.54, 9.74], [6.02, 10.04, 3.74], [7.38, 2.34, 5.21], [0.61, 5.4, 4.96], [3.74, 6.22, 7.68], [0.07, 0.89, 7.34], [3.02, 2.0, 4.12], [7.49, 10.64, 1.31], [9.83, 3.9, 1.68], [2.64, 5.71, 1.47], [5.08, 3.43, 5.07], [11.1, 9.79, 8.2], [5.91, 8.14, 7.07], [0.83, 2.32, 9.44], [7.21, 10.75, 5.83], [8.11, 7.8, 9.14], [9.6, 4.08, 4.36], [7.69, 2.32, 9.52], [0.94, 7.54, 0.6], [4.51, 5.02, 10.97], [4.54, 10.71, 7.82], [5.65, 1.19, 2.99], [1.08, 6.35, 7.33], [10.1, 10.98, 1.72], [8.77, 9.02, 3.57], [4.93, 6.13, 5.38], [9.53, 6.69, 4.84], [2.33, 6.52, 9.93], [3.08, 1.07, 1.44], [6.78, 7.68, 4.59], [6.07, 1.57, 7.59], [9.61, 2.67, 7.86]], "Ni": [[1.52, 7.05, 3.26], [9.42, 1.29, 5.7], [0.64, 3.57, 7.1], [3.24, 5.27, 3.74], [6.04, 6.01, 8.59], [7.12, 3.91, 7.12], [2.11, 11.24, 8.61], [8.12, 0.35, 3.55], [1.87, 9.25, 4.15], [1.91, 9.06, 10.03], [7.13, 5.04, 4.65], [4.68, 3.85, 7.48], [9.83, 3.25, 10.52], [5.82, 3.74, 9.46]], "W": [[8.81, 8.89, 6.52], [8.72, 0.03, 7.88], [1.96, 11.02, 5.91], [7.21, 3.29, 2.79], [4.03, 7.85, 0.5], [9.54, 5.93, 11.28], [3.95, 10.54, 10.38], [2.61, 3.18, 0.04], [9.01, 8.36, 0.73], [8.47, 1.68, 0.89], [4.0, 1.76, 9.52], [6.5, 8.21, 1.88], [7.34, 4.14, 0.31], [2.86, 1.94, 7.13], [5.52, 5.74, 2.41], [6.67, 6.61, 11.13], [0.53, 2.24, 5.09], [0.25, 8.42, 5.9], [0.55, 4.78, 0.04], [9.99, 1.82, 3.27], [4.28, 3.48, 2.15], [4.75, 8.07, 9.39], [6.56, 0.12, 10.15], [1.16, 3.6, 2.86], [8.1, 6.05, 2.45]]}}, "density": {"method": "The volume that VASP's r²SCAN gave after the learned potential's quench.", "known_error": "Against 31 measured amorphous metals it was 3% high on average, and its root-mean-square error in a change was 9%.", "g_per_cm3": 12.3}}